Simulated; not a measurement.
{"formula": "Ca4Pd3Bi8", "space_group": "P-4m2", "property": "orbital make-up of the electronic states", "method": {"name": "r²SCAN+rVV10, with Löwdin's projections of the states", "program": "our DFT code", "known_error": "In our tests on 61 crystals, our DFT code and VASP agreed within 0.05 eV on a centre and 1 point on a share nine times in ten, but another choice of orbitals often changes a share by 10 to 60% of itself, and typically moves a centre by 0.1 eV, or by 0.3 for an early metal's d and 0.7 for a metal's p."}, "notes": ["Our DFT code projects the states on free atoms' orbitals, made orthogonal by Löwdin's method, and our own script averages over energy, so counts and shares are approximate.", "A shell's centre is the mean energy of the middle 80% of its filled states, over all its element's atoms, and its marks are the means around their 10% and 90% points. Its count includes its share of the bonds, so a formally empty shell has one too.", "Energies are from the Fermi level, and states are counted down to −12 eV, or −17 for Bi 6s and Bi 6p. A shell may have gaps between its marks, so its centre is a mean and needn't be a level. Weight in a distant band can pull a mark far out, and the centre too.", "Densities of states are of both spins, and are converged to about 5%, except beside narrow peaks and in dips. Those at the Fermi level are averaged over about 0.1 eV, so beside a steep edge they take in its tail.", "The rest of the states lies in shells that aren't named, such as most elements' outer s, or in no orbital, as between the atoms. Most metals' empty p shells aren't projected on, so their neighbours' counts and shares take in part of that weight.", "The empty d shell of Ca is projected on for the shares, and not for the counts.", "The d shell of Ca is wide enough to take in part of the neighbours' states, so its weight at the Fermi level can be too high.", "These states are calculated without spin–orbit coupling, which would split Bi 6p."], "structure": {"cell": {"a": 4.623, "c": 19.024}, "sites": [["Ca", "2g", 0, 0.5, 0.1176], ["Ca", "2g", 0, 0.5, 0.6119], ["Pd", "1a", 0, 0, 0], ["Pd", "1b", 0.5, 0.5, 0], ["Pd", "1c", 0.5, 0.5, 0.5], ["Bi", "2e", 0, 0, 0.2546], ["Bi", "2f", 0.5, 0.5, 0.251], ["Bi", "2g", 0, 0.5, 0.4258], ["Bi", "2g", 0, 0.5, 0.9185]], "relaxed_in": "r²SCAN+rVV10", "starting_structure": "a calculated one from the Alexandria database"}, "values": {"filled_shells": {"Pd 4d": {"electrons_per_atom": 9.4, "centre_eV": -3.18, "lower_mark_eV": -4.3, "upper_mark_eV": -1.7}, "Bi 6s": {"electrons_per_atom": 1.9, "centre_eV": -10.9, "lower_mark_eV": -12.0, "upper_mark_eV": -6.5}, "Bi 6p": {"electrons_per_atom": 3.6, "centre_eV": -2.48, "lower_mark_eV": -4.8, "upper_mark_eV": -0.5}}, "states_at_the_fermi_level_per_eV_per_atom": 0.53, "mean_states_per_eV_per_atom_in_ranges_from_the_fermi_level": {"−1.5 to 0 eV": 0.61, "−0.3 to 0 eV": 0.54, "0 to 0.3 eV": 0.55, "0 to 1.5 eV": 0.44}, "shares_at_the_fermi_level_percent": {"Bi 6p": 63, "Ca 3d": 18, "Pd 4d": 11, "Bi 6s": 2, "the rest": 5}, "states_at_the_fermi_level_per_eV_per_atom_of_its_element": {"Ca 3d": 0.36, "Pd 4d": 0.3, "Bi 6s": 0.021, "Bi 6p": 0.63}}, "ground_state": {"method": "r²SCAN+rVV10", "program": "our DFT code", "energy_above_hull_meV_per_atom": 58, "magnetic_order": "none"}, "notes_on_the_results": {"notes": ["Within 1.5 eV of the Fermi level the density of states, per eV and atom and averaged over about 0.1 eV, is highest (0.78) at −1.15 eV. Within 1.5 eV of the Fermi level it is lowest (0.24) at the upper end of that range."]}, "run_times": {"this_property": ["Our DFT code, r²SCAN+rVV10 single point with density of states, 2 runs (15 atoms, 192 k-points, 784-point k-mesh for the density of states): 75 s to 3.2 min each on 16 vCPUs (Intel Xeon).", "Of these, the runs added for the analysis of the shells (methods run: r²SCAN+rVV10) used 52 vCPU-minutes.", "Of these, the runs added for the analysis of the Fermi level (methods run: r²SCAN+rVV10) used 20 vCPU-minutes.", "A calculation may also rest on runs that weren't added for it."]}}